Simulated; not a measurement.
{"formula": "Bi3ScO6", "space_group": "R-3", "property": "Seebeck coefficient against doping and temperature", "of": {"carriers": "holes"}, "method": {"name": "Boltzmann equation at a constant relaxation time, on HSE06's bands with spin–orbit coupling, as our own script fitted them to its levels and r²SCAN's", "program": "The DFT code and BoltzTraP2 26.3.1", "known_error": "In our only tests with gaps over 1 eV in r²SCAN, on three oxides and TiCoSb, whose gaps reach 2.2 eV, it fell short of all 14 measured coefficients, typically by a third."}, "notes": ["BoltzTraP2 interpolated the bands from 101 k-points that symmetry leaves distinct, and misses further points near the edges by about 1 meV.", "Each mass is that of one parabolic band with as many holes and the same conductivity or Seebeck coefficient.", "The values without an axis are for grains of all orientations side by side.", "While one sign of carrier conducts, the coefficient depends on how the relaxation time changes with energy, and not on its length. The second set of values has scattering in proportion to the density of states, which in doped crystals missed measurements by more, nearly always falling short, and sometimes had the wrong sign.", "The highest power factor is sought among the dopings of 10¹⁷ to 10²¹ per cm³ that give the coefficient the carriers' own sign, and leave the Fermi level within 0.5 eV of the gap.", "Doping only moves the Fermi level in the static crystal's bands, which is crude at 10²¹ per cm³. Phonon drag and polarons are left out, and whether the crystal can be so doped or so heated isn't calculated.", "The remaining notes are on the crystal's structure and ground state.", "With spin–orbit coupling a gap in r²SCAN is usually too narrow, so it needn't be nearer the real one than the gap without."], "values": {"net_doping_per_cm3": [1e+18, 1e+19, 1e+20, 1e+21], "seebeck_coefficient_microvolt_per_K": {"300 K": [654, 456, 262, 90], "600 K": [729, 531, 333, 139], "900 K": [770, 571, 373, 177]}, "seebeck_coefficient_with_scattering_by_density_of_states_microvolt_per_K": {"300 K": [579, 382, 189, 30], "600 K": [675, 477, 280, 94], "900 K": [729, 530, 333, 142]}, "seebeck_coefficient_by_axis_microvolt_per_K": {"a": {"300 K": [654, 456, 263, 91], "600 K": [730, 532, 334, 140], "900 K": [770, 572, 374, 178]}, "c": {"300 K": [651, 453, 259, 88], "600 K": [725, 526, 329, 134], "900 K": [766, 567, 369, 173]}}, "conductivity_over_relaxation_time_1e18_per_ohm_m_s": {"300 K": [0.016, 0.16, 1.5, 11], "600 K": [0.009, 0.09, 0.88, 7.0], "900 K": [0.0061, 0.061, 0.6, 5.1]}, "conductivity_over_relaxation_time_by_axis_1e18_per_ohm_m_s": {"a": {"300 K": [0.02, 0.2, 1.9, 14], "600 K": [0.012, 0.12, 1.1, 9.0], "900 K": [0.0078, 0.078, 0.77, 6.6]}, "c": {"300 K": [0.0071, 0.07, 0.67, 4.7], "600 K": [0.0039, 0.039, 0.38, 3.0], "900 K": [0.0026, 0.026, 0.25, 2.1]}}, "fermi_level_below_the_valence_band_top_eV": {"300 K": [-0.14, -0.08, -0.01, 0.07], "600 K": [-0.34, -0.22, -0.1, 0.03], "900 K": [-0.56, -0.39, -0.21, -0.01]}, "conductivity_mass_in_electron_masses": {"300 K": [1.8, 1.8, 1.9, 2.6], "600 K": [3.1, 3.1, 3.2, 4.0], "900 K": [4.6, 4.6, 4.7, 5.5]}, "seebeck_mass_in_electron_masses": {"300 K": [3.5, 3.5, 3.5, 3.2], "600 K": [3.1, 3.1, 3.1, 2.7], "900 K": [2.8, 2.8, 2.8, 2.6]}, "highest_power_factor_over_relaxation_time_1e10_W_per_m_K2_s": {"300 K": 13, "600 K": 15, "900 K": 16}, "doping_at_that_power_factor_per_cm3": {"300 K": 3e+20, "600 K": 5e+20, "900 K": 8e+20}, "seebeck_coefficient_at_that_power_factor_microvolt_per_K": {"300 K": 170, "600 K": 193, "900 K": 193}, "gap_of_these_bands_eV": 3.22}, "structure": {"cell": {"a": 10.219, "c": 10.647}, "sites": [["Bi", "18f", 0.0488, 0.2577, 0.2023], ["Sc", "3a", 0, 0, 0], ["Sc", "3b", 0, 0, 0.5], ["O", "18f", 0.0213, 0.1723, 0.8767], ["O", "18f", 0.0533, 0.1965, 0.3928]], "relaxed_in": "r²SCAN", "starting_structure": "a calculated one from the Alexandria database"}, "ground_state": {"method": "r²SCAN", "program": "dft", "energy_above_hull_meV_per_atom": 59, "magnetic_order": "none"}, "notes_on_the_results": {"notes": ["The bands are r²SCAN's, corrected by a fit to HSE06's own levels at 36 k-points. Near the edges the fit misses a point that is left out of it by about 4 meV, on average.", "The bands have a gap of 3.22 eV, against a gap of 2.56 eV in r²SCAN with spin–orbit coupling.", "Within 0.3 eV of their top, the valence bands have maxima at the zone-boundary point k = (0.5, 0.5, 0) (3 valleys), at Γ (one valley, 0.03 eV lower), at Γ (one valley, 0.19 eV lower) and at the zone-boundary point k = (0, 1, 0.5) (one valley, 0.20 eV lower). Here k is in the reciprocal axes of the conventional cell. Valleys with a barrier of under 15 meV between them count as one.", "The remaining notes are on the crystal's structure and ground state.", "Without spin–orbit coupling, a wide gap in r²SCAN of an oxide of Bi is typically within about 10% of the measured edge of absorption."]}, "run_times": {"this_property": ["r²SCAN+SOC single point with band energies, 5 runs (20 atoms, 54 k-points): from 14 s (bands at 6 k-points) to 39 s (bands at 49 k-points) on 16 vCPUs (AMD EPYC), summing to 2.2 min.", "Gaussian-process model of a hybrid's correction to the bands, 3 runs: 1 to 2 s each on 4 vCPUs (AMD EPYC), summing to 5 s.", "HSE06+SOC single point with band energies, 5 runs (20 atoms, 3×3×3 k-mesh, bands at 6 k-points, light settings): 1.9 to 2.2 min each on 32 vCPUs (AMD EPYC), summing to 10 min.", "BoltzTraP2, band interpolation and Boltzmann transport (20 atoms, 10 bands, 101 irreducible k-points): 4 s on 4 vCPUs (AMD EPYC).", "BoltzTraP2, band interpolation and search for valleys (20 atoms, 10 bands, 101 irreducible k-points): 2 s on 4 vCPUs (AMD EPYC).", "Together these used 6.1 vCPU-hours."]}}